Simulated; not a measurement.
{"formula": "MnSc2HfS6", "space_group": "R3", "property": "magnetic ground state among collinear orders", "method": {"name": "r²SCAN", "program": "dft", "known_error": "On insulators without a U in our tests, it told rightly whether a magnet has a net moment or is an antiferromagnet in 124 of 135, missed measured ordered moments by 0.4 μB on average, and gave an order to 9 of 22 that really have none. Its competing phases and elements may have used any of our builds. Put on one zero, their energies agreed within 0.13 meV per atom in nine of ten, but about one magnetic run in fifty ended in another state."}, "notes": ["The moments are spins alone, and a site's is that within a sphere whose radius is about 0.4 of its atom's shortest bond.", "The values with spin–orbit coupling rest on a further run, with no atom moved and the spins started along c. All the others leave it out."], "caution": "Some of these results are doubtful; see the notes after them.", "values": {"magnetic_order": "antiferromagnetic", "kind_of_order_is_decided_in_this_method": true, "net_moment_μB_per_formula_unit": 0.0, "site_moments_μB": {"Mn": [4.3, -4.3]}, "with_spin_orbit": {"sizes_of_spin_moments_μB": {"Mn": 4.3}}, "without_it_on_the_same_k_points": {"sizes_of_spin_moments_μB": {"Mn": 4.3}}, "list_of_orders": [{"order": "the ground state's order (spins opposed in none of the Mn–Mn pairs at 6.41 Å and all at 6.93 Å)", "energy_meV_per_magnetic_atom": -5.1}, {"order": "spins opposed in 2/3 of the Mn–Mn pairs at 6.41 Å and 1/3 at 6.93 Å", "energy_meV_per_magnetic_atom": -5.0}, {"order": "spins opposed in 2/3 of the Mn–Mn pairs at 6.41 Å and 2/3 at 6.93 Å", "energy_meV_per_magnetic_atom": -1.2}, {"order": "parallel spins", "energy_meV_per_magnetic_atom": 0}]}, "structure": {"cell": {"a": 6.414, "c": 17.565}, "sites": [["Mn", "3a", 0, 0, 0], ["Sc", "3a", 0, 0, 0.1947], ["Sc", "3a", 0, 0, 0.6974], ["Hf", "3a", 0, 0, 0.5062], ["S", "9b", -0.0024, 0.3073, 0.6007], ["S", "9b", 0.0095, 0.6916, 0.1005]], "relaxed_in": "r²SCAN", "starting_structure": "a calculated one from the Alexandria database"}, "ground_state": {"method": "r²SCAN", "program": "dft", "energy_above_hull_meV_per_atom": 57}, "notes_on_the_results": {"notes": ["By their coarse meshes of k-points, the list's energies can be several meV off.", "Spins are parallel out to 6.41 Å, and opposed in all of the Mn–Mn pairs at 6.93 Å and in all at 9.44 Å. The spins form alternating (001) layers, 5.9 Å apart. With its spins parallel, the net moment is 5.00 μB per formula unit, which counts the spin outside the spheres too.", "This is the lowest state found from four collinear starts. The list's distances and energies, per Mn, are from rougher runs with fewer k-points, on the structure relaxed from parallel spins. With the full k-points, and relaxed only where that promised a gain, this state lies 5.1 meV per Mn below parallel spins. Relaxing this order promised next to no gain, so its structure is the one to which the parallel start relaxed.", "Without a U, the gap in r²SCAN of a compound with moments on an open d shell can be several times too narrow."]}}